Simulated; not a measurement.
{"title": "Selective deposition: a molecule's loss from a full layer of EtOH [ethanol] on amorphous MoO₃ with 4.1 OH per nm² (a model of molybdenum's native oxide), by H₂ [hydrogen]", "notation": "A star marks what is bound to the surface. Where an atom or a bond is called the face's, it may be the layer's.", "scope": "Only a few sorts of loss were searched, and “the by-product” is whatever leaves the layer. No other isomer of what leaves was searched.", "series": [{"series": "Selective deposition: a molecule's loss from a layer of EtOH [ethanol] on each surface, by H₂ [hydrogen]", "what_changes": "the surface"}, {"series": "Selective deposition: a molecule's loss from a layer of each inhibitor on amorphous MoO₃ with 4.1 OH per nm² (a model of molybdenum's native oxide), by H₂ [hydrogen]", "what_changes": "the inhibitor"}, {"series": "Selective deposition: a molecule's loss from a layer of EtOH [ethanol] on amorphous MoO₃ with 4.1 OH per nm² (a model of molybdenum's native oxide), by each co-reactant", "what_changes": "the co-reactant"}], "method": {"slab": "The slab is a free film of fixed area, which a learned potential quenched from the melt, gave three split water molecules on top, and annealed. r²SCAN+rVV10 then relaxed it, and found no lower form in three anneals of 2 ps from 600 K. Its lower part is held, and its back is bare. It carries a layer of C₂H₅O from EtOH, held by O–Mo bonds, in place of some of the face's OH (EtOH + OH* → C₂H₅O* + H₂O), with 5 in the cell, or 3.4 per nm². Learned potentials proposed that packing, and it's full by our own criterion. For each sort of loss up to three molecules were tried, from the half that the potential finds better held (or the nearest pairs, for a disulfide), and the easiest is given. A weaker one may go sooner, and the last ones later. For this record DFT relaxed all but the 43 held atoms of the slab's 135 (Mo₂₄C₁₀H₂₆O₇₅), in a periodic cell of 13.00 by 13.00 Å at 120° (1.46 nm²) that is 30 Å high.", "dft": "Plane-wave PAW DFT, with a cutoff of 540 eV (around which the plane waves fade out), the Γ point alone, Gaussian smearing of 0.01 eV and a dipole correction. Each gas is one molecule in a box, at the same cutoff. Structures were converged on r²SCAN+rVV10's own forces, to 0.03 eV/Å unless a doubt says otherwise, by our optimiser, in which a learned potential only chooses the next point. Each energy is then a single point with a search for lower electronic states, magnetic ones included. The values in HSE06-D3(BJ), optB88-vdW, rev-vdW-DF2 and ωB97M-V are such single points on r²SCAN+rVV10's structures, and not those methods' own minima or saddles.", "search_for_poses": "The bound state is the lowest unreacted one that the searches for reactions met, so only places near the reacting sites were tried.", "search_for_reactions": "The sorts of reaction were chosen by rule, from the molecule's groups and the face's sites. Each was searched with the potential PET-MAD (PET-MAD-S 1.6, learned from r²SCAN without spin), with D3(BJ) added, from many docked starts at a few sites of each kind, by climbing from half-made bonds and by driving them. DFT followed the likeliest paths of the likeliest sorts, going by their tops and by how firmly their products are held. A product is its own path's, and a lower one may lie at another site. A saddle has a negative curvature in DFT, and was followed down on both sides. No barrier was searched for between the gas, the bound state and a path's own start. A lower path, or another reaction altogether, may exist.", "warnings": "The optimiser's points go through the program's interface for dynamics, which can warn of a trajectory's energy whenever the search jumps to an unrelated structure. A real change of electronic state at a given structure shows against its single point, and is then listed as a doubt.", "states": "All of these are r²SCAN+rVV10's, unless a key names another method. An atom's number is its place in the cell, and a bonded neighbour is any atom within about 1.3 times the sum of the covalent radii, which at a saddle can be a mere contact. Energies count from the surface before the step, with any arriving gas far away. An imaginary wavenumber is from DFT's curvature along a direction that the optimiser's model gave, so its size is a lower limit. A slab's gap and edges are those of the whole thin slab at its k-points, surface states and underside included, so they aren't the material's own. Where a molecule has no bound empty level, its LUMO is a state of its box. The dipole is the whole cell's, and is positive where its positive end is on top. Lists of vibrations hold the other atoms still, and so can give a smaller imaginary one. Positions are those of the molecule and the atoms that hold it, with the vacuum along +z."}, "known_errors": ["This method's transition states missed our check against measurements: r²SCAN+rVV10 put 18 of 19, mostly of small molecules on silicon and metals, lower against the gas than experiments do, and was off by 0.38 eV on average (76% of their mean size, or 3.7 decades in a rate at 250 °C), and rev-vdW-DF2 by 0.30 eV (59%). A second check judged r²SCAN+rVV10's mean errors by pass marks that we fixed beforehand. Its measurements are mostly of small molecules, and its desorptions mostly of weakly bound ones, near 200 K. The 55 free-energy barriers to desorption from metals were 22% off, mostly too high, which passes, but is no better than guessing one value for all (rev-vdW-DF2 was 30% off, mostly too low, and misses). Without Au and Ag r²SCAN+rVV10's error is 32%, which would miss. The 31 on bare oxides and graphite were 18% off, which passes (rev-vdW-DF2 was 29% off, and misses). The 20 prefactors of desorption were 1.5 decades off, mostly too high, which only just passes, but is no better than guessing one value for all. The 16 free-energy barriers to a first reaction on metals were 26% off, mostly too low, which misses (rev-vdW-DF2 was 26% off, mostly too low, and misses). The 14 free-energy barriers to a layer's decomposition on metals were 51% off, mostly too high, which misses, and is no better than guessing one value for all (rev-vdW-DF2 was 50% off, and misses). The worst was four times too high, in a perfect layer that left its fragments no free site, and 3 more layers gave no value. The 10 chances that a precursor reacts at a collision were 4.2 decades off, too high in 8, which misses, and is no better than guessing one value for all (rev-vdW-DF2 was 4.0 decades off, too high in 8, and misses). About half of those references are our estimates from the dose that saturates a face, whereas the calculation is for its best site. The 12 chances that H₂ or CH₄ reacts at a collision with a metal were 1.6 decades off, too high in 12, which passes (rev-vdW-DF2 was 1.0 decades off, too high in 10, and passes). The 43 full layers' densities were 27% off, which misses. On metals the outcome was right for 42 of 43 molecules that react on heating, and 18 of 27 that leave whole, which misses. Another 5 of its slowest cases hadn't ended. No rate was checked for a precursor of Mo, Ru or Hf, on a native oxide, or for any precursor on a layer.", "Outside the rates, energies are electronic ones, extrapolated to no smearing, with no zero-point, thermal or entropy terms and no spin–orbit coupling. They hold for this slab and coverage, and the slab's size wasn't varied for this case.", "The layer is one small, perfect patch, and its neighbours' rearranging adds noise to every energy. A molecule beside a gap, a step or an earlier loss may go much sooner. One that has made further bonds to the face or to its neighbours, which this layer leaves out, may go much later.", "These are calculated steps on ideal slabs, and no forecast of whether or where a film grows, even where the methods agree. A rule that we built on such steps called 22 of 50 published cases of selective deposition rightly (44%), where always saying “no selectivity” gets 25."], "doubts": ["This is one patch of 1.5 nm² of one glass, whose sites differ from each other and from other patches'. It has a hollow about 5 Å deep. All of its Mo is Mo(VI), where a real native oxide has lower oxides and the metal beneath it, which can take or give electrons.", "Some of these results are doubtful; see the notes after them."], "binding": {"value": {"quantity": "adsorption energy, which is negative where it binds. With its sign turned it's the barrier to desorption, if none lies in the way of adsorption", "eV": {"r²SCAN+rVV10": -0.15, "HSE06-D3(BJ)": -0.15, "optB88-vdW": -0.17, "rev-vdW-DF2": -0.11, "ωB97M-V": -0.18}, "agreement": "The slab's 5 methods with dispersion agree on the sign, and span 0.07 eV, or 47% of r²SCAN+rVV10's value."}, "held_by": "no bond or hydrogen bond, going by distances", "shortest_distances_Å": {"its H to the face's Mo": 3.3}, "states": {"the surface alone": {"bonded_neighbours_Å": {"Mo12": "O3 1.69, O22 1.70, O130 1.84, O34 1.89", "O114": "C113 1.44, Mo71 1.82"}, "bader_charges_e": {"Mo12": 2.67, "O114": -0.99}, "gap_eV": {"r²SCAN+rVV10": 2.08, "HSE06-D3(BJ)": 3.01}, "band_edges_from_the_vacuum_eV": {"r²SCAN+rVV10": {"highest_filled": -7.25, "lowest_empty": -5.17}, "HSE06-D3(BJ)": {"highest_filled": -7.99, "lowest_empty": -4.98}}, "dipole_e_Å": 1.16}, "the free molecule": {"bonded_neighbours_Å": {"H136": "H137 0.74", "H137": "H136 0.74"}, "bader_charges_e": {"H136": 0.0, "H137": 0.0}, "homo_lumo_gap_eV": {"r²SCAN+rVV10": 10.91, "HSE06-D3(BJ)": 11.49}}, "the bound molecule": {"bonded_neighbours_Å": {"Mo12": "O3 1.69, O22 1.70, O130 1.84, O34 1.89", "O114": "C113 1.44, Mo71 1.82", "H136": "H137 0.75", "H137": "H136 0.75"}, "bader_charges_e": {"Mo12": 2.67, "O114": -1.0, "H136": -0.01, "H137": 0.02, "sum over the atoms from the gas": 0.0}, "gap_eV": {"r²SCAN+rVV10": 2.09, "HSE06-D3(BJ)": 3.02}, "dipole_e_Å": 1.16}}, "vibrations": {"method": "r²SCAN+rVV10, harmonic, with imaginary wavenumbers written as negative", "moving_atoms": "H2", "zero_point_energy_less_the_reactants_eV": 0.08, "wavenumbers_per_cm": [4345, 361, 323, 295, 259, 169]}, "positions_Å": "O3 0.91 16.32 19.05; Mo12 1.40 15.09 18.00; O22 2.89 14.47 18.52; O34 1.55 15.79 16.25; Mo71 5.04 10.35 16.47; C113 2.15 9.75 16.75; O114 3.26 10.39 16.09; O130 0.18 13.71 17.91; H136 2.69 13.54 15.39; H137 2.71 12.85 15.68"}, "notes_on_the_binding": ["HSE06-D3(BJ)'s values are less sure, since the program warned of the surface alone and the bound molecule (dispersion reference change)."], "reactions": [{"sort": "the group's replacement by the co-reactant", "equation": "C₂H₅O* + H₂ → EtOH + H*", "reacting_bonds": {"where_the_path's_search_began": "at a Mo atom bonded to five O, for the second molecule that was tried", "bonds_to_form": ["H137–O98", "H136–Mo16"], "bonds_to_break": ["H136–H137"], "bonds_free_to_break_or_stay": ["O98–Mo16", "O98–Mo55"]}, "outcome": "One saddle was found on the path.", "values": [{"quantity": "barrier, from the bound molecule to the highest saddle", "eV": {"r²SCAN+rVV10": 1.55, "HSE06-D3(BJ)": 1.67, "optB88-vdW": 1.62, "rev-vdW-DF2": 1.54, "ωB97M-V": 1.77}, "agreement": "The slab's 5 methods with dispersion span 0.23 eV, or 15% of r²SCAN+rVV10's value."}, {"quantity": "energy of the highest saddle, from the reactants apart", "eV": {"r²SCAN+rVV10": 1.4, "HSE06-D3(BJ)": 1.52, "optB88-vdW": 1.45, "rev-vdW-DF2": 1.42, "ωB97M-V": 1.58}, "agreement": "The slab's 5 methods with dispersion agree on the sign, and span 0.18 eV, or 13% of r²SCAN+rVV10's value."}, {"quantity": "reaction energy with all the products on the surface, from the reactants apart", "eV": {"r²SCAN+rVV10": 1.35, "HSE06-D3(BJ)": 1.45, "optB88-vdW": 1.41, "rev-vdW-DF2": 1.4, "ωB97M-V": 1.45}, "agreement": "The slab's 5 methods with dispersion agree on the sign, and span 0.10 eV, or 7% of r²SCAN+rVV10's value."}, {"quantity": "reaction energy with the by-product in the gas, from the reactants apart", "eV": {"r²SCAN+rVV10": 1.77, "HSE06-D3(BJ)": 1.57, "optB88-vdW": 1.85, "rev-vdW-DF2": 1.66, "ωB97M-V": 1.84}, "agreement": "The slab's 5 methods with dispersion agree on the sign, and span 0.28 eV, or 16% of r²SCAN+rVV10's value."}, {"quantity": "desorption energy of the by-product, which includes the surface's relaxation afterwards, with no barrier searched for", "eV": {"r²SCAN+rVV10": 0.42, "HSE06-D3(BJ)": 0.13, "optB88-vdW": 0.44, "rev-vdW-DF2": 0.26, "ωB97M-V": 0.38}, "agreement": "The slab's 5 methods with dispersion agree on the sign, and span 0.31 eV, or 74% of r²SCAN+rVV10's value."}], "notes": ["HSE06-D3(BJ)'s values are less sure, since the program warned of the surface before the step, the saddle, the path's end, the adsorbed complex and the surface after the step (dispersion reference change)."], "states": [{"state": "the path's start", "is": "a minimum", "energy_eV": -0.04, "lengths_Å": {"H137–O98": 2.98, "H136–Mo16": 3.75, "H136–H137": 0.74, "O98–Mo16": 2.09, "O98–Mo55": 2.15}}, {"state": "the saddle", "is": "a saddle", "energy_eV": 1.4, "lengths_Å": {"H137–O98": 1.12, "H136–Mo16": 1.94, "H136–H137": 1.11, "O98–Mo16": 2.64, "O98–Mo55": 2.17}, "angles_deg": {"H136–H137–O98": 160, "Mo16–O98–H137": 56, "Mo55–O98–H137": 109, "H137–H136–Mo16": 89, "O98–Mo16–H136": 55}, "imaginary_wavenumber_per_cm": 320, "bonded_neighbours_Å": {"Mo16": "O13 1.67, O25 1.76, O122 1.86, O77 2.06, H136 1.94", "Mo55": "O9 1.69, O69 1.78, O7 1.78, O77 2.10, O98 2.17, O19 2.30", "O98": "H137 1.12, C97 1.45, Mo55 2.17", "H136": "Mo16 1.94", "H137": "O98 1.12"}, "bader_charges_e": {"Mo16": 2.66, "Mo55": 2.8, "O98": -1.17, "H136": -0.44, "H137": 0.49}, "gap_eV": {"r²SCAN+rVV10": 1.54, "HSE06-D3(BJ)": 2.39}, "dipole_e_Å": 1.21}, {"state": "the path's end", "is": "a minimum", "energy_eV": 1.35, "lengths_Å": {"H137–O98": 1.03, "H136–Mo16": 1.86, "H136–H137": 1.3, "O98–Mo16": 2.78, "O98–Mo55": 2.21}, "bonded_neighbours_Å": {"Mo16": "O13 1.67, O25 1.77, O122 1.85, O77 2.09, H136 1.86", "Mo55": "O9 1.69, O69 1.77, O7 1.78, O77 2.09, O98 2.21, O19 2.27", "O98": "H137 1.03, C97 1.45, Mo55 2.21", "H136": "Mo16 1.86", "H137": "O98 1.03"}, "bader_charges_e": {"Mo16": 2.63, "Mo55": 2.8, "O98": -1.19, "H136": -0.45, "H137": 0.56}, "gap_eV": {"r²SCAN+rVV10": 1.51, "HSE06-D3(BJ)": 2.36}, "dipole_e_Å": 1.27}, {"state": "the surface after the step", "is": "a minimum", "lengths_Å": {"H136–Mo16": 1.97}, "bonded_neighbours_Å": {"Mo16": "O13 1.69, O25 1.73, O122 1.88, O77 1.97, H136 1.97", "Mo55": "O9 1.69, O7 1.77, O69 1.79, O77 2.07, O19 2.37, H136 1.92", "H136": "Mo55 1.92, Mo16 1.97"}, "bader_charges_e": {"Mo16": 2.65, "Mo55": 2.7, "H136": -0.41}, "gap_eV": {"r²SCAN+rVV10": 2.06, "HSE06-D3(BJ)": 2.98}, "band_edges_from_the_vacuum_eV": {"r²SCAN+rVV10": {"highest_filled": -7.43, "lowest_empty": -5.38}, "HSE06-D3(BJ)": {"highest_filled": -8.17, "lowest_empty": -5.19}}, "dipole_e_Å": 1.03, "other_bonds_since_the_reactants": "Mo55–H136 formed"}, {"state": "the leaving gas", "is": "a molecule of C₂H₆O", "lengths_Å": {"H137–O98": 0.96}, "bonded_neighbours_Å": {"O98": "H137 0.96, C97 1.43", "H137": "O98 0.96"}, "bader_charges_e": {"O98": -1.11, "H137": 0.56}, "homo_lumo_gap_eV": {"r²SCAN+rVV10": 6.35, "HSE06-D3(BJ)": 6.97}}], "vibrations_at_its_top": {"method": "r²SCAN+rVV10, harmonic, with imaginary wavenumbers written as negative", "moving_atoms": "C2H7MoO2", "zero_point_energy_less_the_reactants_eV": 0.14, "wavenumbers_per_cm": [3130, 3123, 3099, 3066, 3030, 1751, 1497, 1483, 1474, 1433, 1420, 1400, 1381, 1306, 1166, 1126, 1105, 1028, 1014, 881, 805, 778, 638, 469, 357, 353, 333, 246, 242, 205, 194, 169, 150, 82, 52, -275]}, "positions_Å": {"the saddle": "O7 -5.81 10.63 16.64; O9 -3.54 11.71 17.64; O13 0.04 8.03 16.03; Mo16 -1.64 8.06 16.03; O19 -4.55 9.33 14.61; O25 -2.12 7.76 14.37; Mo55 -4.07 10.82 16.31; O69 -4.05 11.99 14.96; O77 -2.19 10.03 15.83; C96 -4.71 8.12 19.37; C97 -4.82 8.01 17.87; O98 -3.85 8.87 17.22; H99 -4.83 9.16 19.69; H100 -3.75 7.75 19.72; H101 -5.49 7.52 19.83; H102 -4.62 6.99 17.53; H103 -5.80 8.32 17.52; O122 -2.19 6.49 16.86; H136 -1.74 8.73 17.85; H137 -2.84 8.82 17.72", "the surface after the step": "O7 -5.81 10.48 16.65; O9 -3.65 11.69 17.74; O13 -0.58 8.31 16.84; Mo16 -2.08 8.33 16.06; O19 -4.43 9.24 14.64; O25 -1.85 7.84 14.42; Mo55 -4.11 10.86 16.35; O69 -4.13 12.02 14.99; O77 -2.19 10.28 15.81; O122 -2.96 6.86 16.82; H136 -3.65 9.10 16.96"}}], "rates": {"about": "Rates are by transition-state theory, from each named method's energies on r²SCAN+rVV10's structures, with a value for each temperature. The spread is the range of the methods' logarithms. rev-vdW-DF2 and optB88-vdW are close kin, so their agreement shows little. Gases are ideal, with their translation, rigid rotation, symmetry number and spin. Calculated vibrations are r²SCAN+rVV10's harmonic ones, of the whole molecule and of the surface's light atoms that it engages. A small imaginary one counts as real, and any under 50 cm⁻¹ is raised to that. Every site is taken to cover 0.2 nm², to match the calculated one, to ignore its neighbours and to trap each molecule that strikes it while it's empty. Desorption follows from that by detailed balance. “At once” marks a constant over kT/h, about 10¹³ s⁻¹, where this theory fails and no spread is given. A reaction's rate is how fast an unreacted site is converted for good, if that were its only reaction. A layer's group that leaves as a molecule counts as lost only once it's in the gas. The rate includes the wait for a molecule, so it can't exceed the collisions, and methods that all reach that limit may still differ on the barrier. Tunnelling, other conformers and a weakly bound molecule's free gliding are left out, so the spread isn't the whole error. These are single steps on an ideal face, and not rates of growth.", "celsius": [150, 250, 350, 450], "gas_pressure_Pa": 10, "log10_collisions_with_a_site_per_second": [5.3, 5.2, 5.2, 5.1], "the_whole_molecule": {"vibrations": "calculated", "entropy_of_adsorption_J_per_mol_K_at_250_C_and_1_bar": -92, "desorption": {"log10_rate_constant_per_second": {"r²SCAN+rVV10": ["at once", "at once", "at once", "at once"], "rev-vdW-DF2": ["at once", "at once", "at once", "at once"], "optB88-vdW": [12.9, "at once", "at once", "at once"], "HSE06-D3(BJ)": ["at once", "at once", "at once", "at once"], "ωB97M-V": [12.7, 13.0, 13.1, 13.2]}}, "log10_share_of_sites_taken_if_it_did_not_react": {"r²SCAN+rVV10": [-7.9, -8.1, -8.2, -8.2], "rev-vdW-DF2": [-8.4, -8.5, -8.5, -8.5], "optB88-vdW": [-7.7, -7.9, -8.0, -8.1], "HSE06-D3(BJ)": [-8.0, -8.1, -8.2, -8.3], "ωB97M-V": [-7.5, -7.8, -7.9, -8.0], "spread": [0.9, 0.7, 0.6, 0.5]}}, "reactions": [{"equation": "C₂H₅O* + H₂ → EtOH + H*", "vibrations": "calculated", "over_its_transition_state_from_the_bound_molecule": {"log10_prefactor_per_second_at_250_C": 10.9, "arrhenius_activation_energy_eV_at_250_C": {"r²SCAN+rVV10": 1.52, "rev-vdW-DF2": 1.51, "optB88-vdW": 1.59, "HSE06-D3(BJ)": 1.65, "ωB97M-V": 1.74}, "log10_rate_constant_per_second": {"r²SCAN+rVV10": [-7.3, -3.8, -1.4, 0.3], "rev-vdW-DF2": [-7.1, -3.7, -1.3, 0.3], "optB88-vdW": [-8.1, -4.5, -2.0, -0.2], "HSE06-D3(BJ)": [-8.7, -4.9, -2.4, -0.6], "ωB97M-V": [-9.9, -5.9, -3.2, -1.3], "spread": [2.8, 2.2, 1.9, 1.6]}}, "log10_reverse_rate_constant_per_second": {"r²SCAN+rVV10": [12.9, 12.9, 12.9, 12.9], "rev-vdW-DF2": ["at once", "at once", 13.0, 13.0], "optB88-vdW": ["at once", 13.0, 12.9, 12.9], "HSE06-D3(BJ)": [12.5, 12.6, 12.6, 12.6], "ωB97M-V": [11.9, 12.1, 12.2, 12.3], "spread": [null, null, 0.8, 0.7]}, "desorption_of_its_by_product": "at once", "log10_chance_that_a_colliding_molecule_reacts_before_it_leaves": {"r²SCAN+rVV10": [-20.5, -17.1, -14.8, -13.1], "rev-vdW-DF2": [-20.9, -17.4, -15.0, -13.3], "optB88-vdW": [-21.3, -17.6, -15.2, -13.5], "HSE06-D3(BJ)": [-21.9, -18.3, -15.8, -14.0], "ωB97M-V": [-22.6, -18.9, -16.3, -14.4], "spread": [2.1, 1.8, 1.5, 1.3]}, "log10_rate_per_site_per_second": {"r²SCAN+rVV10": [-15.3, -11.9, -9.6, -8.0], "rev-vdW-DF2": [-15.7, -12.1, -9.8, -8.2], "optB88-vdW": [-16.1, -12.4, -10.1, -8.4], "HSE06-D3(BJ)": [-16.7, -13.1, -10.6, -8.9], "ωB97M-V": [-17.4, -13.7, -11.1, -9.3], "spread": [2.1, 1.8, 1.5, 1.3]}}]}, "notes_on_the_results": {"doubts": ["The layer is crowded, in that its weakest molecule gains 0.3 eV less than a lone one in r²SCAN+rVV10. Any one molecule's loss can relieve that, so a fast loss may only thin the layer.", "D3's coefficients for Mo switch near these structures, by a step of about 0.17 eV for each such atom, so HSE06-D3(BJ)'s values are less sure."]}, "run_times": ["r²SCAN+rVV10 relaxation, with the learned potential PET-MAD choosing the steps, 6 runs (128 to 137 atoms): 500 to 909 s each on 16 vCPUs (AMD EPYC, Intel Xeon).", "r²SCAN+rVV10 single point, with a search for lower electronic states, 9 runs (128 to 137 atoms): 195 to 676 s each on 16 vCPUs (AMD EPYC, Intel Xeon).", "r²SCAN+rVV10 relaxation of a molecule in the DFT code, with the learned potential PET-MAD choosing the steps, 2 runs (2 to 9 atoms): 13 to 116 s each on 8 vCPUs (AMD EPYC, Intel Xeon).", "r²SCAN+rVV10 single point of a molecule in the DFT code, with a search for lower electronic states, 2 runs (2 to 9 atoms): 18 to 91 s each on 8 vCPUs (AMD EPYC, Intel Xeon).", "search for the step's paths with the learned potential PET-MAD and D3(BJ) (137 atoms): 2,867 s on 32 vCPUs (Intel Xeon).", "r²SCAN+rVV10 search for saddles and their ends in the DFT code, with the learned potential PET-MAD choosing the steps (137 atoms): 14,087 s on 16 vCPUs (Intel Xeon).", "anneals by molecular dynamics, and relaxations with a learned potential, and not DFT (128 atoms): 51 s on one shared H100.", "rev-vdW-DF2 single point of a molecule in the DFT code, with a search for lower electronic states, 2 runs (2 to 9 atoms): 10 to 19 s each on 8 vCPUs (AMD EPYC).", "optB88-vdW single point of a molecule in the DFT code, with a search for lower electronic states, 2 runs (2 to 9 atoms): 10 to 47 s each on 8 vCPUs (AMD EPYC, Intel Xeon).", "HSE06-D3(BJ) single point of a molecule in the DFT code, with a search for lower electronic states, 2 runs (2 to 9 atoms): 9 to 55 s each on 8 vCPUs (AMD EPYC, Intel Xeon).", "ωB97M-V single point of a molecule in the DFT code, with a search for lower electronic states, 2 runs (2 to 9 atoms): 25 to 57 s each on 8 vCPUs (AMD EPYC).", "rev-vdW-DF2 single point, with a search for lower electronic states (135 atoms): 155 s on 16 vCPUs (Intel Xeon).", "optB88-vdW single point, with a search for lower electronic states (135 atoms): 152 s on 16 vCPUs (Intel Xeon).", "HSE06-D3(BJ) single point, with a search for lower electronic states (135 atoms): 1,108 s on 16 vCPUs (Intel Xeon).", "ωB97M-V single point, with a search for lower electronic states (135 atoms): 5,715 s on 16 vCPUs (Intel Xeon).", "rev-vdW-DF2 single points on 4 structures in the DFT code, with a search for lower electronic states (137 atoms): 624 s on 16 vCPUs (Intel Xeon).", "optB88-vdW single points on 4 structures in the DFT code, with a search for lower electronic states (137 atoms): 494 s on 16 vCPUs (Intel Xeon).", "HSE06-D3(BJ) single points on 4 structures in the DFT code, with a search for lower electronic states (137 atoms): 4,802 s on 16 vCPUs (Intel Xeon).", "ωB97M-V single points on 4 structures in the DFT code, with a search for lower electronic states (137 atoms): 16,652 s on 16 vCPUs (Intel Xeon).", "r²SCAN+rVV10 force constants by finite differences in the DFT code, 6 runs (128 to 137 atoms): 266 to 2,308 s each on 16 vCPUs (Intel Xeon).", "r²SCAN+rVV10 force constants by finite differences in the DFT code, 2 runs (2 to 9 atoms): 25 to 401 s each on 8 vCPUs (AMD EPYC, Intel Xeon)."]}